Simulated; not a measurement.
{"formula": "SiBiP", "space_group": "P3m1", "property": "Bader charges", "method": {"name": "r²SCAN+rVV10, with Bader's analysis of the density", "program": "our DFT code", "known_error": "In our tests on over 100 crystals, our DFT code's and VASP's mean charges of an element differed by 0.01 e in the median, and by about 0.3 e at most, in perchlorates, where our DFT code's match a calculation with all the electrons."}, "notes": ["A Bader charge is not an oxidation state: in a salt it's usually smaller, and in an alloy it also counts how the atoms share the space.", "Our own script averages the atoms' charges, and gives any maximum of the density on a bond between two like atoms of a non-metal or metalloid to those atoms.", "Electrons between the atoms, as in an electride, count as an atom's unless the density has a maximum there.", "The values leave out spin–orbit coupling."], "values": {"mean_charges_e": {"Si": 1.47, "Bi": 0.11, "P": -1.57}, "mean_basin_volumes_Å3": {"Si": 12.5, "Bi": 33.5, "P": 28.3}}, "structure": {"cell": {"a": 3.464, "c": 7.146}, "sites": [["Si", "1a", 0, 0, 0], ["Bi", "1a", 0, 0, 0.38], ["P", "1b", "1/3", "2/3", 0.855]], "relaxed_in": "r²SCAN+rVV10", "starting_structure": "a calculated one from the Alexandria database"}, "ground_state": {"method": "r²SCAN+rVV10", "program": "our DFT code", "energy_above_hull_meV_per_atom": 46, "magnetic_order": "none"}, "notes_on_the_results": {"notes": ["The remaining notes are on the crystal's structure and ground state.", "The crystal's relaxation began in space group P1 with 3 atoms in the primitive cell, and ended within 0.03 Å of the higher symmetry of space group P3m1."]}, "run_times": {"this_property": ["Our DFT code, r²SCAN+rVV10 single point with Bader charges (3 atoms, 3,040 k-points): 26 s on 16 vCPUs (AMD EPYC)."]}}